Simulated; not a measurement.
{"property": "energy of a planar fault in a random alloy", "host": "Ru", "host_structure": "hcp", "alloy": "Ru(1−x)Rh(x) at x = 0.167", "fault": "I2 stacking fault on (0 0 0 1)", "series": ["The I2 stacking fault on (0 0 0 1) in hcp Ru(1−x)Rh(x)"], "definition": "The energy is the excess over the same cell before it slips, for each unit of area. It's the mean over six planes, each slipped in turn, with no atoms changing places, and so with no segregation. The alloy is taken as random, in the host's structure, and needn't be stable so.", "method": "r²SCAN, with plane waves and PAW, in a leaning periodic cell of 72 atoms with no vacuum, and one fault in its 13 Å. The cell is a special quasirandom one of our own making, with as many guests in each plane, annealed so that their pairs, and the changes in those on slipping, are near a random alloy's. Its volume and c/a and atoms were relaxed. After each slip the atoms and the cell's height relaxed again. The plane waves faded out smoothly about a cutoff of 450 eV, with Gaussian smearing of 0.2 eV, and energies are taken to zero width. It was relaxed on 3×3×2 k-points, and its energy is on 6×6×4. The DFT code's search for lower electronic states ran on each final structure, on the coarser mesh, and included magnetic ones. PBEsol and RPBE repeated every slip as single points on r²SCAN's structures, at 360 and 360 eV. The structures were scaled by 0.996 for PBEsol and 1.011 for RPBE, which brings the pure host to that functional's own volume. There is no spin–orbit coupling, and no vibration or temperature. r²SCAN took 3 such cells, from different seeds, and the energy is their mean. The other methods took the first alone, and add r²SCAN's change from that to the mean. The details below are the first's.", "known_errors": "The changes from the pure host missed their check against six measured alloys, of Cu, Ag, Ni and Ge. All fell, as measured, but five fell too far, and the median error was 91% (19 mJ/m²). In Cu that can take the energy below zero, where the measured ones stay positive. The one semiconductor was GeSi, whose measured change is within its own error. Real alloys needn't be random. Denser k-meshes moved three metallic alloys' energies by about 2 mJ/m² or less, which is up to a third of a small one. Six pure metals in this short cell were within 3 mJ/m² of their own records, which is 16% for Ag. Dilute cells from different seeds can be alike, and then understate the error. ", "fault_energy_mJ_per_m2": {"r2SCAN": 518, "PBEsol": 522, "RPBE": 456}, "agreement": "The methods agree on the sign. They span 66, or 13% of their mean size.", "by_cell_r2SCAN_mJ_per_m2": [516, 519, 518], "by_slip_mJ_per_m2": {"r2SCAN": [522, 506, 519, 509, 515, 527], "PBEsol": [525, 511, 521, 514, 519, 530], "RPBE": [459, 446, 457, 448, 452, 464]}, "standard_deviation_of_single_slips_r2SCAN_mJ_per_m2": 7.8, "at_the_fault_r2SCAN": {"on_the_coarser_mesh_mJ_per_m2": 479, "expansion_along_the_normal_ang": 0.07, "bonds_across_a_plane": {"Rh–Rh": {"count": 1.0, "mean_ang": 2.71}, "Rh–Ru": {"count": 10.0, "mean_ang": 2.71}, "Ru–Ru": {"count": 25.0, "mean_ang": 2.712}}}, "before_the_slip_r2SCAN": {"a_ang": 2.704, "c_ang": 4.273, "a_over_the_host's": 1.0, "bonds_in_the_cell": {"Rh–Rh": {"count": 12.0, "mean_ang": 2.694}, "Rh–Ru": {"count": 120.0, "mean_ang": 2.682}, "Ru–Ru": {"count": 300.0, "mean_ang": 2.672}}, "mean_bader_charges_e": {"Rh": -0.19, "Ru": 0.04}, "cell_ang": [[8.112, -4.684, 0.0], [0.0, 9.367, 0.0], [0.0, 0.0, 12.82]], "atoms_ang": ["Rh 1.356 0.785 1.067", "Ru 2.713 3.125 1.052", "Ru 4.063 0.783 1.094", "Ru 5.405 3.134 1.068", "Ru 6.763 0.767 1.075", "Rh -0.004 7.796 1.066", "Ru 1.351 5.453 1.072", "Ru 2.711 -1.568 1.081", "Ru 4.050 5.464 1.043", "Ru 5.412 -1.555 1.065", "Ru 6.749 -3.893 1.059", "Ru -0.007 3.126 1.070", "Ru 2.699 1.557 3.212", "Rh 4.046 3.902 3.186", "Ru 5.418 1.552 3.193", "Ru 6.773 3.902 3.209", "Ru -0.004 6.237 3.215", "Ru 1.347 -0.786 3.225", "Ru 2.686 6.255 3.192", "Ru 4.054 -0.774 3.211", "Rh 5.410 -3.109 3.198", "Ru 6.768 -0.777 3.205", "Ru 0.008 1.558 3.213", "Ru 1.350 3.898 3.208", "Ru 1.351 0.776 5.335", "Ru 2.693 3.112 5.346", "Ru 4.058 0.778 5.317", "Rh 5.417 3.120 5.338", "Ru 6.771 0.768 5.335", "Ru 0.009 7.806 5.349", "Ru 1.344 5.461 5.339", "Ru 2.695 -1.558 5.337", "Rh 4.045 5.478 5.358", "Ru 5.416 -1.547 5.358", "Ru 6.768 -3.894 5.347", "Ru -0.005 3.120 5.339", "Rh 2.698 1.557 7.472", "Ru 4.053 3.921 7.500", "Rh 5.421 1.559 7.484", "Ru 6.762 3.919 7.487", "Ru 0.007 6.237 7.481", "Ru 1.343 -0.791 7.460", "Ru 2.697 6.244 7.477", "Ru 4.054 -0.788 7.468", "Ru 5.413 -3.119 7.492", "Ru 6.771 -0.785 7.481", "Ru -0.012 1.559 7.468", "Ru 1.350 3.907 7.476", "Rh 1.344 0.784 9.624", "Ru 2.715 3.132 9.622", "Ru 4.074 0.788 9.616", "Ru 5.409 3.132 9.613", "Ru 6.768 0.772 9.620", "Ru -0.015 7.800 9.613", "Ru 1.351 5.455 9.614", "Rh 2.702 -1.570 9.608", "Ru 4.052 5.464 9.621", "Ru 5.422 -1.558 9.604", "Ru 6.755 -3.896 9.614", "Ru -0.001 3.125 9.614", "Ru 2.699 1.566 11.745", "Ru 4.052 3.915 11.746", "Rh 5.421 1.572 11.759", "Ru 6.760 3.915 11.745", "Ru 0.010 6.231 11.740", "Ru 1.342 -0.790 11.750", "Ru 2.695 6.236 11.766", "Rh 4.053 -0.781 11.761", "Ru 5.411 -3.121 11.747", "Ru 6.775 -0.788 11.750", "Ru -0.011 1.559 11.758", "Ru 1.355 3.897 11.753"]}, "run_times": ["r²SCAN relaxation of the perfect crystal, in the DFT code (2 atoms): 19 s on 8 vCPUs (AMD EPYC).", "r²SCAN relaxation and single point of the perfect alloy, in the DFT code, 3 runs (72 atoms): 689 to 776 s each on 16 vCPUs (AMD EPYC).", "r²SCAN relaxation and single point of the alloy, slipped on one plane, in the DFT code, 18 runs (72 atoms): 555 to 738 s each on 16 vCPUs (AMD EPYC).", "PBEsol search for the perfect crystal's volume, in the DFT code (2 atoms): 7 s on 8 vCPUs (AMD EPYC).", "PBEsol single points on r²SCAN's structures, in the DFT code, 7 runs (72 atoms): 191 to 243 s each on 16 vCPUs (AMD EPYC).", "RPBE search for the perfect crystal's volume, in the DFT code (2 atoms): 9 s on 8 vCPUs (AMD EPYC).", "RPBE single points on r²SCAN's structures, in the DFT code, 7 runs (72 atoms): 194 to 372 s each on 16 vCPUs (AMD EPYC)."]}